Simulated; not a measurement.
{"formula": "LiSbO3", "space_group": "Pnna", "property": "Seebeck coefficient against doping and temperature", "of": {"carriers": "holes"}, "method": {"name": "Boltzmann equation at a constant relaxation time, on HSE06's bands with spin–orbit coupling, as our own script fitted them to its levels and r²SCAN's", "program": "The DFT code and BoltzTraP2 26.3.1", "known_error": "In our only tests with gaps over 1 eV in r²SCAN, on three oxides and TiCoSb, whose gaps reach 2.2 eV, it fell short of all 14 measured coefficients, typically by a third. Our checks add no k-points between the lines that a note describes, so a value can occasionally be off by several times what they show, above all where many bands cross near an edge, as in a supercell."}, "notes": ["Each mass is that of one parabolic band with as many holes and the same conductivity or Seebeck coefficient.", "The values without an axis are for grains of all orientations side by side.", "While one sign of carrier conducts, the coefficient depends on how the relaxation time changes with energy, and not on its length. The second set of values has scattering in proportion to the density of states, which in doped crystals missed measurements by more, nearly always falling short, and sometimes had the wrong sign.", "Doping only moves the Fermi level in the static crystal's bands, which is crude at 10²¹ per cm³. Phonon drag and polarons are left out, and whether the crystal can be so doped or so heated isn't calculated.", "The remaining notes are on the crystal's structure and ground state.", "The gap in r²SCAN is typically 20 to 30% too narrow, by our tests."], "caution": "Some of these results are doubtful; see the notes after them.", "structure": {"cell": {"a": 5.197, "b": 4.892, "c": 8.522}, "sites": [["Li", "4c", 0.25, 0, 0.1919], ["Sb", "4c", 0.25, 0, 0.5948], ["O", "4d", 0.5915, 0.25, 0.25], ["O", "8e", 0.0752, 0.2071, 0.4192]], "relaxed_in": "r²SCAN", "starting_structure": "a measured one from the Crystallography Open Database"}, "values": {"net_doping_per_cm3": [1e+18, 1e+19, 1e+20, 1e+21], "seebeck_coefficient_microvolt_per_K": {"300 K": [642, 444, 250, 88], "600 K": [730, 532, 335, 151], "900 K": [781, 582, 385, 194]}, "seebeck_coefficient_with_scattering_by_density_of_states_microvolt_per_K": {"300 K": [596, 398, 205, 47], "600 K": [674, 476, 279, 93], "900 K": [722, 523, 326, 133]}, "seebeck_coefficient_by_axis_microvolt_per_K": {"a": {"300 K": [null, null, null, 89], "600 K": [null, null, null, 146], "900 K": [null, 588, 391, 202]}, "b": {"300 K": [636, 438, 244, 85], "600 K": [735, 537, 341, 165], "900 K": [797, 598, 401, 214]}, "c": {"300 K": [642, 444, 250, 89], "600 K": [728, 530, 333, 148], "900 K": [775, 576, 379, 186]}}, "conductivity_over_relaxation_time_1e18_per_ohm_m_s": {"300 K": [0.012, 0.12, 1.1, 10], "600 K": [0.0098, 0.098, 0.97, 8.7], "900 K": [0.0077, 0.077, 0.76, 6.8]}, "conductivity_over_relaxation_time_by_axis_1e18_per_ohm_m_s": {"a": {"300 K": [null, null, null, 3.5], "600 K": [null, null, null, 2.8], "900 K": [null, 0.025, 0.24, 2.2]}, "b": {"300 K": [0.0071, 0.07, 0.69, 5.8], "600 K": [0.0059, 0.059, 0.58, 5.2], "900 K": [0.0048, 0.048, 0.48, 4.4]}, "c": {"300 K": [0.024, 0.24, 2.4, 22], "600 K": [0.021, 0.2, 2.0, 18], "900 K": [0.016, 0.16, 1.6, 14]}}, "fermi_level_below_the_valence_band_top_eV": {"300 K": [-0.13, -0.07, -0.01, 0.1], "600 K": [-0.32, -0.2, -0.08, 0.07], "900 K": [-0.54, -0.36, -0.18, 0.02]}, "conductivity_mass_in_electron_masses": {"300 K": [2.4, 2.4, 2.5, 2.7], "600 K": [2.9, 2.9, 2.9, 3.2], "900 K": [3.7, 3.7, 3.7, 4.1]}, "seebeck_mass_in_electron_masses": {"300 K": [3.2, 3.2, 3.2, 3.1], "600 K": [3.1, 3.1, 3.1, 3.1], "900 K": [3.1, 3.1, 3.1, 3.0]}, "highest_power_factor_over_relaxation_time_1e10_W_per_m_K2_s": {"300 K": 9.2, "600 K": 20, "900 K": 26}, "doping_at_that_power_factor_per_cm3": {"300 K": 4e+20, "600 K": 8e+20, "900 K": 1e+21}, "seebeck_coefficient_at_that_power_factor_microvolt_per_K": {"300 K": 145, "600 K": 165, "900 K": 194}, "gap_of_these_bands_eV": 4.29}, "ground_state": {"method": "r²SCAN", "program": "dft", "energy_above_hull_meV_per_atom": 0, "magnetic_order": "none"}, "notes_on_the_results": {"notes": ["The bands are r²SCAN's, corrected by a fit to HSE06's own levels at 38 k-points. Near the edges the fit misses a point that is left out of it by about 5 meV, on average.", "The bands have a gap of 4.29 eV, against a gap of 3.19 eV in r²SCAN with spin–orbit coupling.", "Within 0.3 eV of their top, the valence bands have maxima at Γ (one valley).", "The sums count the calculated bands' states within 1.2 eV of the band edges, with BoltzTraP2's limit on the Fermi function's argument (fd._FD_XMAX) set to 60. For the second set, our script finds the mean squared velocity at each energy in bins of 0.005 meV, on up to eight randomly shifted k-meshes.", "BoltzTraP2 interpolated the bands from 372 k-points that symmetry leaves distinct, and misses further points near the edges by about 1 meV. The crystal's lattice planes lie up to 8.5 Å apart, so each k-point near a band edge was put on a line of 12 across the zone, at right angles to those planes. As a check, the sums were repeated with lines of half as many, and with a Fourier series that is smoother from one line to the next, each time with other random shifts. That changes the given tables of Seebeck coefficients and conductivities by 5% or less, with a coefficient's size taken as at least 86 μV/K and at most 500. Any that it changes by over 5%, or doesn't give, is null, as is an axis's coefficient wherever its conductivity is. So is any mass or power factor that rests on one, or itself changes by over 10%, or whose best doping isn't settled.", "The highest power factor is sought among the dopings of 10¹⁷ to 10²¹ per cm³ that give the coefficient the carriers' own sign, and leave the Fermi level within 0.5 eV of the gap. At 900 K it is still rising at one of those limits."]}, "run_times": {"this_property": ["r²SCAN+SOC single point with band energies, 4 runs (20 atoms, 48 k-points): from 10 s (bands at 29 k-points) to 26 s (bands at 42 k-points) on 16 vCPUs, summing to 71 s.", "Gaussian-process model of a hybrid's correction to the bands, 3 runs: 1 s each on 4 vCPUs (AMD EPYC), summing to 3 s.", "HSE06+SOC single point with band energies, 2 runs (20 atoms, 18 k-points, light settings): 2.8 min (bands at 12 k-points) and 4.0 min (bands at 18 k-points) on 16 vCPUs (Intel Xeon).", "r²SCAN+SOC single point with band energies, 3 runs (20 atoms, 48 k-points): from 65 s to 69 s (both of those: bands at 88 k-points) on 16 vCPUs (Intel Xeon), summing to 3.4 min.", "BoltzTraP2, band interpolation and Boltzmann transport, 3 runs (20 atoms, 15 bands): from 16 s to 23 s (both of those: 372 irreducible k-points) on 4 vCPUs (AMD EPYC), summing to 56 s.", "BoltzTraP2, band interpolation and search for valleys (20 atoms, 15 bands, 115 irreducible k-points): 2 s on 4 vCPUs (AMD EPYC).", "Together these used 3.1 vCPU-hours."]}}